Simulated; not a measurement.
{"formula": "BaCoF4", "space_group": "Cmc2_1", "property": "the electronic and static permittivities, Born charges and optical vibrations at Γ", "method": {"name": "the dielectric response, starting from the crystal as relaxed in PBE0", "program": "our DFT code", "as_run": ["Our DFT code calculated the response to a field and the vibrations at Γ by perturbation theory in PBE0, for the relaxed crystal, in its magnetic order and averaged over that order's domains. The force constants come from a coarser k-mesh than usual, on which soft polar vibrations come out too soft."], "in_general": "Perturbation theory gives the electronic permittivity and, except in most magnets, the Born charges. Where it can't take the ground state's functional, another stands in. Harmonic vibrations give the ions' part. Against measurements, r²SCAN's electronic permittivity was typically 5% off (HSE06's 2%), at worst 31% high or 66% low, and the top frequency 3%. Across 120 crystals, r²SCAN's static permittivity was typically 4% off below 20, and 21% above. Our DFT code gives the electrons' response and force constants. A repeat uses VASP. Our own scripts take slopes where runs give only forces or Berry phases, impose symmetry and sum rules, find the modes, and apply Gonze and Lee's formulas."}, "caution": "Some of these results are doubtful; see the notes after them.", "values": {"electronic_permittivity": null, "static_permittivity": null, "refractive_index": null, "birefringence": null, "lowest_optical_vibration_at_Γ_in_cm⁻¹": null, "highest_vibration_at_Γ_without_the_longitudinal_shift_in_cm⁻¹": null, "highest_vibration_at_Γ_with_the_longitudinal_shift_in_cm⁻¹": null}, "structure": {"cell": {"a": 4.181, "b": 14.794, "c": 5.91}, "sites": [["Ba", "4a", 0, 0.1493, 0], ["Co", "4a", 0, 0.4143, 0.0473], ["F", "4a", 0, 0.079, 0.5607], ["F", "4a", 0, 0.3007, 0.2383], ["F", "4a", 0, 0.3381, 0.7682], ["F", "4a", 0, 0.4695, 0.3702]], "relaxed_in": "PBE0", "starting_structure": "a measured one from the Crystallography Open Database"}, "notes_on_the_results": {"notes": ["Our DFT code calculated the response to a field and the vibrations at Γ by perturbation theory in PBE0, for the relaxed crystal, in its magnetic order and averaged over that order's domains. The force constants come from a coarser k-mesh than usual, on which soft polar vibrations come out too soft.", "This tool's values are printed only as calculated, and are too unsure to count as results. It has a soft vibration that may be polar, which may need a finer k-mesh than is used for a cell of this size.", "Electronic permittivity ε∞, with the ions held: 2.39 along a, 2.27 along b and 2.35 along c, with a mean of 2.34. Well below the gap and above the vibrations, the mean gives a refractive index of 1.529, and the birefringence is 0.038.", "Born charges in e, as means over directions: Ba +2.64 (principal values +2.29, +2.77 and +2.85), Co +2.20, F1 −1.20 (principal values −1.76, −1.03 and −0.80), F2 −1.24 (principal values −1.42, −1.17 and −1.11), F3 −1.23 (principal values −1.51, −1.23 and −0.96), F4 −1.18 (principal values −1.63, −0.96 and −0.95). For a shift and a field along c they are +2.65, +2.26, −0.99, −1.19, −1.46 and −1.27.", "The static permittivity is too unsure to count as a result. It rests on a soft polar vibration, at about 46 cm⁻¹, which may need a finer k-mesh than this calculation has. As calculated, the static permittivity would be 8.32 along a, 19.5 along b and 8.49 along c, with a mean of 12.1. The polar vibrations' mean frequency, weighted by what each adds and taken over inverse squares, is only roughly 64 cm⁻¹.", "Optical vibrations at Γ, without the longitudinal shift, run from 46 to 469 cm⁻¹, and number 33. The lowest one's kinetic energy is 58% Ba and 34% F, and the highest one's 97% F. With the field that a long polar wave brings, the highest frequency in any direction is 487 cm⁻¹, and that vibration's kinetic energy is 85% F and 15% Co."], "on_the_method": {"caveats": ["This tool's values are printed only as calculated, and are too unsure to count as results. It has a soft vibration that may be polar, which may need a finer k-mesh than is used for a cell of this size.", "The static permittivity is too unsure to count as a result. It rests on a soft polar vibration, at about 46 cm⁻¹, which may need a finer k-mesh than this calculation has."]}}, "run_times": {"this_calculation": ["Our DFT code, PBE0 DFPT Γ-point phonons with their ground state (24 atoms, 12 k-points, spin-polarised): 3.4 h on 32 vCPUs (AMD EPYC).", "Our DFT code, PBE0 single point (24 atoms, 18 k-points, spin-polarised): 2.8 min on 16 vCPUs (Intel Xeon).", "Our DFT code, PBE0 DFPT permittivity and Born charges with their ground state (24 atoms, 18 k-points, spin-polarised): 20 min on 32 vCPUs (AMD EPYC).", "Together these used 119 vCPU-hours."]}}